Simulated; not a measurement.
{"formula": "FeI2", "space_group": "C2/m", "property": "surface energy and band edges", "of": {"face": "(0 0 1)", "termination": "I, with Fe at 1.62 Å beneath it as cut"}, "method": {"name": "r²SCAN+U+rVV10 (U = 2.5 eV on Fe) on a slab, with HSE06 for the band edges that are marked so", "program": "dft", "known_error": "Magnets with a gap are untested, and on ten faces of other crystals ionisation energies were on average 0.8 eV too low in r²SCAN and 0.4 eV off in HSE06, and up to 1.7 and 1.1 too low. No slab in those tests had a U."}, "notes": ["Those differ slightly, which adds to the error of any difference between the runs, and can by itself fail a check.", "The slab was started in the crystal's magnetic order, and no other was tried at the face.", "Layers, chains or molecules can stay where the learned potential left them, with forces under the limit, so the outer atoms' moves are unsure.", "The moments are sizes, for each element's outermost atoms, however deep those lie. Each is within a sphere whose radius is about 0.4 of its atom's shortest bond, so a change in that bond at the face changes the value by that alone.", "The cut breaks no bond between nearest neighbours.", "In the slab's middle, the orbitals that have a U started from the crystal's own filling. Near its faces they went on from a thinner slab's, which had started from that too. The free atoms were slightly shaken. The outer ions' other fillings weren't searched, and one may lie lower.", "The slab is bare and stoichiometric. A learned potential (PET-OMat) chose its cut and starting positions, from which r²SCAN+U+rVV10 relaxed it, with its middle held. A reconstruction may have been missed.", "The remaining notes are on the crystal's structure and ground state.", "In our tests on five chlorides and bromides, the gap in r²SCAN with a U was up to 1.5 eV too narrow.", "With spin–orbit coupling a gap in r²SCAN+U+rVV10 is usually too narrow, so it needn't be nearer the real one than the gap without.", "r²SCAN+U+rVV10 can choose the wrong magnetic order, or give one to a crystal that really has none.", "With a U, an order of the d orbitals can distort a crystal far more than it really does."], "caution": "The crystal's structure or ground state is in some doubt; see the notes after the results.", "values": {"surface_energy_J_per_m2": 0.12, "cleavage_energy_meV_per_A2": 14.5, "ionisation_energy_eV": 6.27, "electron_affinity_eV": 3.95, "ionisation_energy_hse06_eV": 6.56, "electron_affinity_hse06_eV": 3.64, "gap_at_face_eV": 2.32, "tensile_surface_stress_averaged_over_directions_N_per_m": 0.0, "outer_atoms_move_out_from_slab_middle_A": {"I": 0.01}, "moment_within_spheres_of_topmost_atoms_μB": {"Fe": 3.63}, "their_moment_within_spheres_in_the_crystal_μB": {"Fe": 3.63}}, "structure": {"cell": {"a": 6.956, "b": 4.119, "c": 6.773, "beta": 90.5}, "sites": [["Fe", "2a", 0, 0, 0], ["I", "4i", 0.3326, 0, 0.2397]], "relaxed_in": "r²SCAN+U+rVV10 (U = 2.5 eV on Fe)", "starting_structure": "a calculated one from the Materials Project", "slab": {"atoms": 18, "thickness_A": 20.3, "surface_cell": {"a": 4.12, "b": 6.96, "gamma": 90.0}}}, "ground_state": {"method": "r²SCAN+U+rVV10", "program": "dft", "energy_above_hull_meV_per_atom": 0, "magnetic_order": "antiferromagnetic"}, "notes_on_the_results": {"notes": ["The band edges in HSE06 rest on its gap for the crystal, of 2.93 eV. For the crystal, HSE06 was started in more than one way, since it can stay in whichever state of an open shell it begins with. The run that is given began from the ground state's own filling of the orbitals, with a U on the d or f orbitals in its semilocal first stage alone. It ends 5.7 meV per atom below the state that HSE06 reaches from r²SCAN+U+rVV10's moments alone, on the same structure.", "In HSE06 the crystal and the slab may have their open shells in different states, so its band edges are less sure. Unlike the crystal's, the slab's run in HSE06 was started only from its moments.", "The values leave out spin–orbit coupling, which takes the crystal's gap from 2.32 to 2.18 eV, and can move both band edges.", "The remaining notes are on the crystal's structure and ground state.", "The crystal's relaxation began in space group P-3m1 with 3 atoms in the primitive cell, and didn't keep that symmetry.", "An estimate puts this formula's other structure higher. It rests on a stored DFT result in the DFT code's r²SCAN+U, shifted by a fit to the scale of the DFT code's r²SCAN+U+rVV10. Only the shift depends on a structure that a learned potential relaxed.", "In rougher runs, whose k-points may differ, another magnetic order lies only 1.5 meV per Fe below the one that is given, and has a gap in r²SCAN+U+rVV10 that is about 0.4 eV narrower."]}, "run_times": {"this_property": ["The learned potential PET-OMat, first guess at the structure, which DFT may not use (6 atoms): 10 s on 4 vCPUs (Intel Xeon).", "The learned potential PET-OMat, screening and relaxations of candidate slabs, 3 runs (at most 96 atoms): from 30 s (1 face) to 2.9 min (13 faces) on 16 vCPUs (AMD EPYC), summing to 4.0 min.", "r²SCAN+U+rVV10 relaxation in a fixed cell, 8 runs (spin-polarised): from 18 s (6 atoms, 72 k-points, 4 steps) to 26 min (36 atoms, 6 k-points, cell with vacuum, 7 steps) on 16 vCPUs, summing to 42 min.", "r²SCAN+U+rVV10 single point, 4 runs (spin-polarised): from 36 s (6 atoms, 60 k-points) to 54 s (12 atoms, 6 k-points, cell with vacuum) on 4 vCPUs (Intel Xeon), summing to 2.9 min.", "r²SCAN+U+rVV10 single point, 7 runs (spin-polarised, cell with vacuum): from 18 s (12 atoms, 15 k-points) to 9.5 min (36 atoms, 6 k-points) on 16 vCPUs, summing to 25 min.", "r²SCAN+U+rVV10 single point with band energies, 2 runs (spin-polarised, cell with vacuum): 2.3 min (18 atoms, 15 k-points, bands at 35 k-points) and 6.1 min (36 atoms, 9 k-points, bands at 20 k-points) on 16 vCPUs (Intel Xeon).", "r²SCAN+U+rVV10 single point with band energies (6 atoms, 45 k-points, bands at 1 k-point, spin-polarised): 24 s on 4 vCPUs (Intel Xeon).", "HSE06 single point with band energies (6 atoms, 45 k-points, bands at 8 k-points, spin-polarised): 49 s on 16 vCPUs (AMD EPYC).", "PBEsol+U single point, 2 runs (6 atoms, 16 k-points, spin-polarised): 7 to 11 s each on 4 vCPUs (AMD EPYC).", "PBEsol+U search for the lowest filling of the orbitals (6 atoms, 16 k-points, spin-polarised, light settings): 14 s on 4 vCPUs (AMD EPYC).", "HSE06 single point with band energies, 2 runs (6 atoms, 45 k-points, bands at 8 k-points, spin-polarised): 3.3 to 15 min each on 16 vCPUs.", "HSE06 single point (12 atoms, 6 k-points, spin-polarised, cell with vacuum): 7.6 min on 16 vCPUs (Intel Xeon).", "r²SCAN+U+rVV10 single point, with its SCF unconverged (36 atoms, 9 k-points, spin-polarised, cell with vacuum): 31 min on 16 vCPUs (Intel Xeon).", "r²SCAN+U+rVV10 single point, with its SCF unconverged, 2 runs (36 atoms, 49 k-points, spin-polarised, cell with vacuum): 1.7 to 2.4 h each on 32 vCPUs (Intel Xeon).", "r²SCAN+U+rVV10 single point (36 atoms, 9 k-points, spin-polarised, cell with vacuum): 2.1 h on 32 vCPUs (Intel Xeon).", "r²SCAN+U+rVV10 single point, out of memory (36 atoms, 49 k-points, spin-polarised, cell with vacuum): 12 s on 32 vCPUs (Intel Xeon).", "HSE06 single point, with its SCF unconverged, 2 runs (24 atoms, 4 k-points, spin-polarised, cell with vacuum): 13 to 14 min each on 16 vCPUs (Intel Xeon).", "r²SCAN+U+rVV10 relaxation in a fixed cell, with its SCF unconverged (36 atoms, 6 k-points, spin-polarised, cell with vacuum): 50 min on 16 vCPUs (Intel Xeon).", "r²SCAN+U+rVV10 relaxation in a fixed cell (36 atoms, 6 k-points, spin-polarised, cell with vacuum, 5 steps): 2.1 h on 32 vCPUs (Intel Xeon).", "Together these used 321 vCPU-hours.", "These runs were for 5 cuts of its faces together."]}}